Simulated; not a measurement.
{"step": "Al(CH3)ClF* → Al(CH3)F* + Cl*", "face": "RuAl(110)", "about": "Part of a network of reactions for the thermal atomic layer deposition of RuAl on itself. The slab was cut from the crystal at rev-vdW-DF2's lattice (a = 2.993 Å), and is 6.3 Å thick, with its lowest 50% of atoms held and Al and Ru outermost. In rev-vdW-DF2 its surface energy is 42% above that of the lowest face that was tried, (100), at chemical potentials midway between those of the film's equilibria with its two neighbouring solids. In rev-vdW-DF2's tests of this slab with Cl, CO and an adatom, a finer k-mesh than the energies' moved an energy of adsorption by up to 0.007 eV (0.4%), a wider cell (where the site was the same) by 0.01 eV (0.6%), and more held layers by 0.05 eV (2.7%), where the percentages are of those energies' mean size. The clean slab has no moment in rev-vdW-DF2, but r²SCAN+rVV10 has a magnetic state that is 1 meV an atom lower, which isn't used.", "method": "Plane-wave PAW DFT in our DFT code. rev-vdW-DF2 made the structures and vibrations, from starts that learned potentials proposed, and r²SCAN+rVV10, optB88-vdW and RPBE are single points on those structures. optB88-vdW is close kin to rev-vdW-DF2, so their agreement shows little, and RPBE has no dispersion, so it binds large fragments too weakly. A star marks what is adsorbed. Each fragment is alone in its cell on a clean face, where a film that grows is crowded and rough. Energies are electronic, with no zero-point energy unless they say so. The slab is Al32Ru32, with its lowest 32 atoms held, in a cell of 1.01 nm² by 25 Å, with a dipole correction. Its k-mesh is 2×2 shifted for structures and 3×3 for energies, which are extrapolated from a Gaussian smearing of 0.2 eV. Each energy had a search for lower electronic states. rev-vdW-DF2's also tested for a magnet, and the other methods have spin only where it found one. Wavenumbers are with the slab held still, so by the reduced mass the stretch of a bond to one of its atoms is too low, by up to about half where that atom is much the lighter. Reactants and products are each at their lowest found, and apart, from runs that aren't among those timed here. Free molecules and solids were relaxed in rev-vdW-DF2 too, in cells and meshes of their own, and each method has one cutoff for them and the slab. Atoms count as bonded within 1.22 times the sum of their covalent radii plus 0.1 Å, and hollows of different stacking aren't told apart.", "search": "The learned potential PET-MAD began 18 scans and 40 guesses with the bonds half made, and refined the lowest, which it also tried at 24 other places. Another learned potential climbed from 32 copies of the lowest tops. DFT tried 2 of the lowest paths, and a lower one may exist. Moves between sites and conformers are taken to be faster than the step. One calculator jumped between all these structures, which is the likely cause of any warning on its trajectory's energy.", "known_errors": ["Against 15 barriers of small molecules on Ru, Rh, Ir and NiAl, derived from measurements (three are those of functionals that match molecular beams, one of them RPBE), the mean absolute error was 0.41 eV (46% of the mean size) in rev-vdW-DF2, 0.50 (55%) in r²SCAN+rVV10, 0.35 (39%) in optB88-vdW and 0.16 (18%) in RPBE. On average rev-vdW-DF2 put the 7 from the gas 0.56 eV (77%) too low, the 5 splittings on the surface 0.29 eV (31%) too low and the 3 recombinations 0.28 eV (22%) too high. In rev-vdW-DF2, 29 differences between them of over 0.2 eV (0.87 on average) were 58% off, and 86% had the right sign. So rev-vdW-DF2 missed our pass mark (0.2 eV and 25%, with differences under 50% off and 85% right in sign). RPBE met it. Trends between faces are barely tested. No measured case had a halogen, a precursor or a large ligand, or was on Mo or a silicide.", "In all 26 whole reactions that were checked against tabulated enthalpies (of metal halides, carbonyls and RuO₄), all four methods put the way from the gaseous precursor to the film too far uphill, by a mean 1.6 to 1.9 eV a molecule (47% to 57% of the mean size). Their spread doesn't show this error, and how it's shared among the steps is unknown.", "A random 162 steps were searched again on PET-MAD alone, about three times as hard and from another seed. In rev-vdW-DF2 its top was over 0.1 eV lower (about 14% of a typical barrier) in 24, and that much higher in 11. Only 10 of the lower ones were converged saddles that lead to the products, and those were at most 0.5 eV lower.", "As a test of the program alone, VASP made r²SCAN+rVV10 single points on the same structures for 1099 steps of smaller fragments without spin. Its barriers differed from our DFT code's by a mean 0.004 eV (0.6% of their mean size), and by at most 0.03."], "outcome": "The top is a saddle that was converged on DFT's forces, with a negative curvature along its mode. DFT relaxations from its two sides gave the structures before and after it. Those could stop at 0.05 eV/Å, so either may be a shelf and no true minimum.", "top_above_the_reactants_eV": {"rev-vdW-DF2": 0.11, "r²SCAN+rVV10": 0.13, "optB88-vdW": 0.13, "RPBE": 0.14, "range": "0.03 eV, 24% of their mean size (0.02 eV without RPBE)"}, "top_above_the_free_molecule_eV": {"rev-vdW-DF2": -1.84, "r²SCAN+rVV10": -2.08, "optB88-vdW": -1.83, "RPBE": -0.86, "range": "1.22 eV, 74% of their mean size (0.25 eV without RPBE)", "signs": "agree"}, "reaction_energy_eV": {"rev-vdW-DF2": 0.01, "r²SCAN+rVV10": -0.07, "optB88-vdW": 0.14, "RPBE": 0.13, "range": "0.21 eV, of values near zero (0.21 eV without RPBE)", "signs": "differ"}, "rates": {"about": "By transition-state theory, at kT/h over the highest in free energy of the top and the two sides, with no tunnelling, diffusion or count of equivalent paths. Where two fragments meet, a constant is per site, and is to be multiplied by both coverages. The adsorbate's atoms vibrate harmonically on a rigid slab, with imaginary modes and those under 50 cm⁻¹ raised to that, which understates the entropy of what is loosely bound.", "°C": [200, 300, 400], "forward": {"rev-vdW-DF2_zero_point_change_to_the_top_eV": -0.01, "rev-vdW-DF2_prefactor_over_the_top_at_300_°C_per_s": "4.0e+12", "log10_rate_constant_per_s": {"rev-vdW-DF2": [11.6, 11.8, 11.9], "r²SCAN+rVV10": [11.4, 11.6, 11.8], "optB88-vdW": [11.3, 11.6, 11.7], "RPBE": [11.2, 11.5, 11.7], "range": [0.4, 0.3, 0.2], "range_without_RPBE": [0.3, 0.2, 0.2]}}, "backward": {"rev-vdW-DF2_zero_point_change_to_the_top_eV": -0.01, "rev-vdW-DF2_prefactor_over_the_top_at_300_°C_per_s": "4.2e+12", "log10_rate_constant_per_s": {"rev-vdW-DF2": [11.6, 11.8, 12.0], "r²SCAN+rVV10": [10.6, 10.9, 11.2], "optB88-vdW": [12.7, 12.7, 12.7], "RPBE": [12.5, 12.6, 12.6], "range": [2.1, 1.8, 1.5], "range_without_RPBE": [2.1, 1.8, 1.5]}}, "from_the_gas": {"about": "Of an ideal gas that is trapped at every collision, and then either leaves or takes this step, on 15 sites a nm².", "collisions_per_site_and_s_at_10_Pa": [8200.0, 7500.0, 6900.0], "log10_chance_per_collision": {"rev-vdW-DF2": [0.0, 0.0, 0.0], "r²SCAN+rVV10": [0.0, 0.0, 0.0], "optB88-vdW": [0.0, 0.0, 0.0], "RPBE": [0.0, 0.0, 0.0], "range": [0.0, 0.0, 0.0], "range_without_RPBE": [0.0, 0.0, 0.0]}}}, "in_rev-vdW-DF2": {"apart": {"Al(CH3)ClF*": "Al to 1 Al and 2 Ru; Cl to 1 Ru; F to 1 Al", "Al(CH3)F*": "Al to 2 Al and 2 Ru; C to 1 Ru", "Cl*": "Cl to 1 Al and 2 Ru"}, "along_the_path": {"before": {"eV_against_the_top_on_the_structures_mesh": -0.11, "parting_Al1–Cl6_Å": 2.27, "bonded": "Al to 1 Al and 2 Ru; Cl to 1 Ru; F to 1 Al"}, "top": {"eV_against_the_top_on_the_structures_mesh": 0.0, "parting_Al1–Cl6_Å": 2.59, "bonded": "Al to 2 Al and 2 Ru; Cl to 1 Ru; F to 1 Al"}, "after": {"eV_against_the_top_on_the_structures_mesh": -0.15, "parting_Al1–Cl6_Å": 3.24, "bonded": "Al to 2 Al and 2 Ru; Cl to 1 Al and 2 Ru; F to 1 Al"}}, "at_the_top": {"bonds_to_the_slab_Å": {"Al1–Ru(s)": [2.55, 2.63], "Al1–Al(s)": [2.76, 3.07], "Cl6–Ru(s)": [2.46], "F7–Al(s)": [1.98]}, "own_bonds_Å": {"Al1–C2": 1.95, "C2–H3": 1.1, "C2–H4": 1.1, "C2–H5": 1.1, "Al1–Cl6": 2.59, "Al1–F7": 1.81}, "bader_charge_e": -0.14, "bader_charges_e": {"Al1": 2.1, "C2": -0.71, "H3": 0.01, "H4": 0.01, "H5": 0.01, "Cl6": -0.61, "F7": -0.95}, "work_function_eV": {"clean": 4.91, "with_it": 5.04}, "d_band_centre_of_the_bonded_atoms_when_clean_eV": -0.83, "largest_move_of_a_slab_atom_Å": 0.14, "wavenumbers_cm-1": "91i 52 73 91 106 120 148 166 204 235 283 491 637 655 663 1166 1391 1398 2936 3016 3019", "structure_Å": "Al1 0.00 0.00 2.07; C2 -1.00 0.06 3.74; H3 -1.73 0.89 3.73; H4 -0.33 0.21 4.60; H5 -1.57 -0.87 3.89; Cl6 1.48 2.11 2.28; F7 1.45 -1.08 2.11; Al(s) -1.86 1.28 -0.02; Al(s) 1.60 -1.14 0.13; Ru(s) 0.73 1.40 0.06; Ru(s) -1.05 -1.18 -0.03"}}, "notes": ["No barrier was sought between the gas and its adsorbed state."], "run_times": ["a search for a fragment's poses with the learned potential PET-MAD (71 atoms): 473 s on 16 vCPUs (Intel Xeon).", "a search for a step's saddles with the learned potential PET-MAD (71 atoms): 542 s on 16 vCPUs (Intel Xeon).", "rev-vdW-DF2 search for a saddle and its ends in our DFT code, with the learned potential PET-MAD choosing the steps (71 atoms): 910 s on 16 vCPUs (Intel Xeon).", "rev-vdW-DF2 relaxation of a slab in our DFT code (64 atoms): 22 s on 16 vCPUs (AMD EPYC).", "rev-vdW-DF2 single point on a slab in our DFT code, with a search for lower electronic states, 3 runs (64 to 71 atoms): 15 to 615 s each on 16 vCPUs (AMD EPYC, Intel Xeon).", "r²SCAN+rVV10 single point on a slab in our DFT code, with a search for lower electronic states, 2 runs (64 to 71 atoms): 202 to 236 s each on 16 vCPUs (AMD EPYC, Intel Xeon).", "optB88-vdW single point on a slab in our DFT code, with a search for lower electronic states, 2 runs (64 to 71 atoms): 29 to 114 s each on 16 vCPUs (AMD EPYC, Intel Xeon).", "RPBE single point on a slab in our DFT code, with a search for lower electronic states, 2 runs (64 to 71 atoms): 24 to 26 s each on 16 vCPUs (AMD EPYC).", "searches for saddles and their ends with a learned potential, and not DFT (71 atoms): 14 s on one shared H100.", "rev-vdW-DF2 force constants of an adsorbate by finite differences in our DFT code, 2 runs (71 atoms): 204 to 491 s each on 16 vCPUs (AMD EPYC, Intel Xeon)."]}